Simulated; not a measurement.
{"formula": "Sc3IrC4", "space_group": "Immm", "property": "surface energy and work function", "of": {"face": "(1 1 2)", "termination": "C, with Sc at 0.72 Å beneath it as cut"}, "method": {"name": "r²SCAN on a slab", "program": "dft", "known_error": "In our r²SCAN tests, work functions were 0.2 eV too low on average and up to 0.7 (37 faces of 16 crystals), and five elements' mean surface energies within 21% of measurement; compounds' are untested."}, "notes": ["The surface stress is rough: in our test on one face of a metal, it went from 0.8 to 1.9 N/m with the mesh and the thickness.", "The cut breaks 21.3 Sc–C (2.40 to 2.43 Å), 18.7 Sc–Sc (3.16 to 3.45 Å), 10.7 Sc–Ir (2.81 to 2.89 Å) and 5.3 Ir–C (2.16 Å) bonds per nm², for the two new faces together.", "The slab is bare and stoichiometric. A learned potential (PET-OMat) chose its cut and starting positions, from which r²SCAN relaxed it. A reconstruction may have been missed, and no other thickness was tried.", "The values leave out spin–orbit coupling.", "The remaining notes are on the crystal's structure and ground state.", "A measured crystal that otherwise matches it is reported with a distortion to a lower symmetry, which the calculated one lacks."], "structure": {"cell": {"a": 3.447, "b": 4.432, "c": 12.187}, "sites": [["Sc", "2a", 0, 0, 0], ["Sc", "4j", 0.5, 0, 0.3094], ["Ir", "2c", 0.5, 0.5, 0], ["C", "8l", 0, 0.3364, 0.3722]], "relaxed_in": "r²SCAN", "starting_structure": "a calculated one from the Materials Project", "slab": {"atoms": 40, "thickness_A": 12.4, "surface_cell": {"a": 5.61, "b": 6.71, "gamma": 95.9}}}, "values": {"surface_energy_J_per_m2": 1.6, "work_function_eV": 3.59, "tensile_surface_stress_averaged_over_directions_N_per_m": 1.0, "outer_atoms_move_out_from_slab_middle_A": {"C": -0.4}}, "ground_state": {"method": "r²SCAN", "program": "dft", "energy_above_hull_meV_per_atom": 0, "magnetic_order": "none"}, "run_times": {"this_property": ["The learned potential PET-OMat, first guess at the structure, which DFT may not use (8 atoms): 12 s on 4 vCPUs (AMD EPYC).", "The learned potential PET-OMat, screening and relaxations of candidate slabs, 3 runs (at most 112 atoms): from 36 s (1 face) to 3.9 min (15 faces) on 16 vCPUs, summing to 5.3 min.", "r²SCAN relaxation in a fixed cell, 3 runs (cell with vacuum): from 20 s (24 atoms, 99 k-points, 5 steps) to 49 s (40 atoms, 42 k-points, 6 steps) on 16 vCPUs (AMD EPYC), summing to 1.7 min.", "r²SCAN single point, 6 runs: from 25 s (8 atoms, 2,288 k-points) to 50 s (40 atoms, 90 k-points, cell with vacuum) on 16 vCPUs (AMD EPYC), summing to 3.9 min.", "Together these used 2.9 vCPU-hours.", "These runs were for 3 cuts of its faces together."]}}